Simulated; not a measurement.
{"formula": "CaBi4S7", "space_group": "Cm", "property": "large polarons", "method": {"name": "r²SCAN+rVV10, by Fröhlich's model and Feynman's solution of it, from the band masses, the Born charges and the vibrations at Γ, with the response to a field in r²SCAN", "program": "dft", "known_error": "In our tests on six simple semiconductors and halides, the electrons' coupling lay within 20% of the value that follows from measurements in five (listed by Devreese, arXiv:cond-mat/0004497) and was half of it in CuCl (whose measured phonon we took from memory), and holes, edges of d or f bands and compounds of Pb, Bi or Po weren't tested."}, "notes": ["Spin–orbit coupling is left out. Where an edge is made of the levels of Bi, other than s levels, it can change that carrier's mass severalfold, and the other values change with the mass.", "Masses are in electron masses, at the polar phonons' energy from each band edge, and α is the Fröhlich coupling. The model leaves out short-range forces, which can trap a carrier whatever its α.", "Here k is in the reciprocal vectors of the cell that is given.", "The remaining notes are on the crystal's structure and ground state.", "Without spin–orbit coupling, the gap in r²SCAN+rVV10 of a compound of Pb, Bi or Po can be far wider than the real one, as it is in PbTe and Bi₂Te₃.", "With spin–orbit coupling a gap in r²SCAN+rVV10 is usually too narrow, so it needn't be nearer the real one than the gap without."], "caution": "Some of these results are doubtful; see the notes after them.", "structure": {"cell": {"a": 13.419, "b": 3.987, "c": 11.855, "beta": 104.1}, "sites": [["Ca", "2a", 0, 0, 0], ["Bi", "2a", 0.1259, 0, 0.4453], ["Bi", "2a", 0.2505, 0, 0.8616], ["Bi", "2a", 0.425, 0, 0.5844], ["Bi", "2a", 0.767, 0, 0.1867], ["S", "2a", 0.0703, 0, 0.656], ["S", "2a", 0.1399, 0, 0.2152], ["S", "2a", 0.3804, 0, 0.072], ["S", "2a", 0.4801, 0, 0.3836], ["S", "2a", 0.6421, 0, 0.9705], ["S", "2a", 0.7868, 0, 0.4591], ["S", "2a", 0.8569, 0, 0.7868]], "relaxed_in": "r²SCAN+rVV10", "starting_structure": "a calculated one from the Alexandria database"}, "values": {"electron_frohlich_coupling": null, "electron_polaron_binding_meV": null, "electron_polaron_mass_m_e": null, "hole_frohlich_coupling": null, "hole_polaron_binding_meV": null, "hole_polaron_mass_m_e": null, "mean_longitudinal_polar_phonon_meV": null}, "ground_state": {"method": "r²SCAN+rVV10", "program": "dft", "energy_above_hull_meV_per_atom": 24, "magnetic_order": "none"}, "notes_on_the_results": {"notes": ["A polar vibration is so soft that the coupling depends on small errors in the forces. The lowest polar one lies at 9 cm⁻¹, and its kinetic energy is 85% Bi and 12% S. Adding (2.5 meV)² to the square of each vibration's energy changes the coupling by more than our limit of 8%.", "ε∞ is 10.12 and ε₀ is too large to be sure of, and 1/ε∞ − 1/ε₀, as a mean over directions, is 0.0882. The longitudinal polar modes that screen most lie between 4 and 38 meV. One mean stands for them only roughly. Of all this, only ε∞ counts as a value.", "Electrons, at the zone-boundary point k = (1, 0, 0): the conductivity mass is 0.29, and α uses ⟨√m⟩² = 0.40. Summed over the polar modes, α is 1.62, and with a mean phonon of 20 meV the length √(ħ/2mω) is 21.6 Å. The polaron is bound by 33.4 meV, and its mass is 0.46. With the band's anisotropy, the coupling is taken to add to the polaron's mass as α = 2.34 would in a round band. By direction and band, the masses run from about 0.15 to 6.1 or more, so one mass stands for them only roughly. None of these numbers for the electrons counts as a value, since they rest on that soft vibration, and since in r²SCAN+rVV10 another valley at a point near k = (0.99, 0, −0.45), or a flat stretch of the band, lies within 0.05 eV of their edge, and the model leaves that out.", "Holes, at the zone-boundary point k = (1, 0, −0.5): the conductivity mass is 0.47, and α uses ⟨√m⟩² = 0.47. Summed over the polar modes, α is 1.74, and with a mean phonon of 20 meV the length √(ħ/2mω) is 20.0 Å. The polaron is bound by 36.2 meV, and its mass is 0.65. Another valley at a point near k = (0, 0.24, 0.5), 0.13 eV further from the gap, is left out. None of these numbers for the holes counts as a value, since they rest on that soft vibration.", "The lowest vibration at Γ, at 9 cm⁻¹, is too near zero to tell whether the crystal would distort.", "In this method a strain lowers the structure's energy, so it is mechanically unstable, and these values are for it undistorted.", "With so narrow a calculated gap, ε∞ and a light band's mass can be far off, and the polarons' values with them."]}, "run_times": {"this_property": ["r²SCAN+rVV10 finite-difference Γ-point phonons with their ground state, 2 runs (12 atoms): 3.3 min (80 k-points) and 11 min (320 k-points) on 16 vCPUs (AMD EPYC).", "r²SCAN DFPT permittivity and Born charges with their ground state (12 atoms, 80 k-points, further k-points of its own for the field's response): 94 s on 16 vCPUs (AMD EPYC).", "r²SCAN+rVV10 single point with band energies, 2 runs (12 atoms, 36 k-points, bands at 105 k-points): 16 to 17 s each on 16 vCPUs (AMD EPYC).", "r²SCAN+rVV10 single point with band energies, 5 runs (12 atoms, 36 k-points): from 11 s (bands at 5 k-points) to 16 s (bands at 15 k-points) on 4 vCPUs (AMD EPYC), summing to 66 s.", "Together these used 4.3 vCPU-hours."]}}